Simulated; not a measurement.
{"material": "amorphous SiO₂/largely crystalline HfO₂ with an oxide layer of 75% Ba and 25% Cs", "family": "dipole layers between amorphous silica and largely crystalline hafnia", "design": {"dopant": "Ba", "codopant": "Cs", "share": 25}, "added_cations_1e14_per_cm2": {"Ba": 5.44, "Cs": 1.81}, "method": "Learned potentials made this structure. NEP89 quenched the two films, and PET-MAD relaxed them, and then, with every mass set to 25 u, melted the middle of the stack at 5000 K, held it at 3200 K for 4.5 ps, cooled it to 1400 K in 9 ps and then to 100 K, and relaxed it. r²SCAN at 500 eV (PAW, Γ point, dipole correction) then relaxed it for up to 12 steps, towards 0.12 eV/Å. Atoms tagged 0 stayed where the potentials put them, and those tagged 2 moved as one body. The undoped stacks' and crystalline oxides' values were calculated beforehand in the DFT code, with the same PAW files. A threshold shift is the vacuum step of a blank, which is the same stack with a layer of HfO₂, less this stack's.", "check_against_measurements": "This method missed its check: for six elements, differences between mean shifts were 0.32 V off, where 0.25 was allowed and predicting no change gives 0.44. That supports a large change's direction, and not its size. The other quantities are unchecked. No measured shift was compared for Ba. No measured shift was compared for Cs.", "limits": "There is no silicon channel, gate metal or fixed charge, and the layer was put at the interface by hand. The potentials have no explicit long-range electrostatics. PET-MAD's energies favour large dipoles more than r²SCAN's do, so it probably exaggerates differences between layers. The slab's free faces can set its gap. The melt's height is fixed by an assumed volume for each oxide, which the added thickness mostly repeats.", "note": "This is one small glass. Its step scatters from glass to glass by 0.6 to 1.2 V, depending on the layer, so only the mean of many is a prediction. A state's shares are as the DFT code divides it among the atoms, and another division would give other shares.", "zero_of_the_shifts": "The blank only adds HfO₂ to HfO₂, which should shift nothing, yet its vacuum step lies 0.26 ± 0.05 V from that of the stack with no layer, for an unknown cause. So the zero of these shifts is unsure by about that much, and those from the blank were mostly more negative than the measured ones.", "threshold_shift_of_all_cells_V": {"mean": -1.542, "standard_error": 0.089, "cells": 127, "mean_from_the_stack_with_no_layer": -1.273}, "r2SCAN": {"vacuum_step_hafnia_less_silica_eV": 0.048, "slab_gap_eV": 3.884, "highest_filled_state_shares": {"Si": 0.0, "O": 0.96, "Hf": 0.03, "Ba": 0.0, "Cs": 0.0}, "lowest_empty_state_shares": {"Si": 0.24, "O": 0.69, "Hf": 0.01, "Ba": 0.05, "Cs": 0.01}, "threshold_shift_V": -2.139, "largest_force_left_eV_per_angstrom": 0.088, "dopants": {"Ba": {"effective_coordination_number": 5.51, "oxygen_bond_angstrom": 2.704, "share_of_its_oxygens_on_Si": 0.43, "share_of_its_oxygens_on_Hf": 0.71}, "Cs": {"effective_coordination_number": 5.72, "oxygen_bond_angstrom": 3.047, "share_of_its_oxygens_on_Si": 0.67, "share_of_its_oxygens_on_Hf": 0.5}}, "Si_O_Si_bridges": 43, "oxygens_on_one_Si": 10, "O_O_bonds": 0}, "structure_from_the_learned_potentials": {"cell_angstrom": [10.5, 10.5, 30.0], "elements": "Si O Si Si Si O O O O Si O O Si O O O O O Si O O Si O O Si Si O Si O Si O O O O Si O O Si O Si O O O Si Si O Si Si Si O Si O O O Si O O O O O O O O Si O O O O O Si O O O Hf Hf Hf Hf Hf Hf O Hf O Hf O O O O O Hf Hf O O O O Hf O O O Hf O O O O O Hf O O O O Hf Hf Hf Hf O O O O O O O O Hf O Hf O O O Hf O O O O Hf O O O O Hf O Hf O O Hf O O Ba O Ba O Ba Cs O O O O Ba Ba Cs Ba", "tags": "111101100011101111100011001001100010010001111001001111000110010000110111121221211111212122211222211112121211212212112211112112211122112222221222111111111111111", "positions_angstrom": [[0.24, 8.202, 11.186], [9.726, 7.654, 10.068], [6.546, 7.86, 11.9], [2.716, 8.014, 9.386], [8.864, 7.868, 6.44], [10.202, 1.82, 11.886], [0.529, 4.404, 12.027], [5.533, 2.681, 6.777], [7.373, 4.471, 6.137], [2.384, 2.802, 8.993], [8.958, 7.184, 17.052], [9.162, 3.734, 10.373], [4.395, 5.583, 11.889], [10.433, 10.126, 8.668], [3.595, 9.381, 9.466], [8.782, 0.975, 9.938], [7.605, 7.237, 12.904], [3.23, 1.611, 9.784], [8.223, 7.418, 9.502], [9.747, 3.645, 5.489], [7.304, 3.575, 8.582], [9.928, 2.061, 5.869], [5.112, 7.073, 11.869], [0.388, 7.056, 12.383], [4.35, 5.27, 8.897], [6.373, 3.944, 7.288], [1.793, 8.285, 10.741], [0.784, 9.171, 7.656], [3.167, 4.187, 8.778], [1.33, 5.683, 12.641], [2.733, 5.859, 11.869], [6.188, 0.344, 5.759], [8.029, 0.079, 7.604], [1.421, 7.861, 8.342], [0.023, 3.225, 11.068], [2.064, 2.247, 7.53], [4.922, 0.519, 8.111], [6.083, 0.371, 12.266], [10.311, 8.581, 6.519], [8.949, 4.845, 6.27], [3.718, 6.763, 8.977], [0.566, 2.932, 14.494], [10.054, 9.65, 11.712], [8.511, 4.492, 9.121], [4.288, 0.365, 9.578], [1.906, 10.106, 6.973], [2.13, 1.106, 6.396], [9.191, 0.573, 11.453], [5.07, 1.144, 6.611], [5.334, 5.141, 7.629], [0.563, 4.332, 15.273], [6.053, 9.271, 12.574], [5.406, 0.489, 10.75], [7.883, 5.852, 9.698], [7.746, 10.481, 5.998], [3.649, 1.097, 5.813], [9.071, 6.394, 5.765], [4.905, 4.983, 10.411], [5.32, 1.157, 13.397], [9.815, 1.931, 7.498], [0.899, 1.515, 5.398], [1.348, 4.08, 16.71], [9.45, 4.824, 7.827], [9.256, 0.728, 8.437], [8.181, 7.773, 7.925], [7.981, 8.925, 5.559], [1.367, 5.456, 14.256], [7.783, 0.667, 12.261], [8.751, 1.072, 5.281], [10.44, 7.52, 17.704], [7.128, 8.205, 10.39], [1.063, 2.975, 9.881], [5.546, 6.621, 21.058], [7.106, 9.127, 24.29], [8.029, 5.265, 17.001], [8.856, 6.543, 23.191], [5.353, 1.291, 23.188], [1.596, 2.512, 17.942], [5.354, 6.54, 23.192], [7.051, 5.928, 18.744], [6.993, 5.066, 20.532], [7.64, 0.592, 18.475], [6.978, 0.166, 20.449], [2.415, 1.398, 16.51], [1.853, 10.422, 24.659], [8.899, 5.962, 21.037], [0.109, 5.134, 22.712], [10.021, 9.056, 18.157], [0.105, 9.129, 24.29], [1.854, 6.541, 23.195], [0.101, 10.383, 22.706], [0.228, 6.537, 18.928], [4.99, 4.261, 20.488], [3.602, 10.378, 22.704], [0.105, 3.877, 24.292], [7.106, 2.404, 22.9], [1.852, 2.728, 24.716], [3.775, 8.314, 20.409], [7.991, 9.183, 17.69], [10.464, 1.422, 17.882], [9.617, 4.999, 15.569], [8.856, 7.978, 24.718], [2.211, 1.247, 21.066], [5.354, 10.419, 24.661], [3.597, 5.984, 20.455], [0.106, 7.66, 22.9], [10.45, 3.563, 19.423], [6.741, 5.643, 15.716], [8.852, 10.42, 24.665], [3.528, 10.247, 20.254], [8.856, 1.292, 23.19], [3.605, 9.127, 24.289], [5.541, 7.87, 19.271], [1.854, 7.981, 24.719], [5.246, 10.024, 19.229], [7.589, 3.28, 20.131], [7.106, 10.377, 22.705], [3.604, 7.653, 22.903], [4.181, 6.465, 18.677], [8.774, 0.979, 20.866], [7.935, 9.68, 15.815], [1.86, 9.761, 16.672], [0.104, 2.411, 22.898], [8.895, 2.304, 19.011], [7.415, 8.798, 19.902], [7.106, 7.654, 22.901], [8.852, 5.169, 24.662], [3.629, 2.836, 20.649], [2.316, 4.297, 20.198], [1.723, 6.586, 21.121], [5.355, 2.727, 24.715], [3.601, 5.126, 22.709], [0.245, 5.249, 20.472], [5.189, 1.234, 21.062], [7.102, 5.128, 22.707], [3.604, 2.404, 22.901], [5.352, 5.169, 24.664], [3.603, 3.876, 24.292], [8.856, 2.728, 24.718], [1.852, 1.293, 23.187], [3.585, 9.498, 15.846], [5.355, 7.978, 24.715], [7.105, 3.875, 24.29], [1.854, 5.17, 24.671], [4.731, 4.749, 13.163], [5.721, 7.985, 14.984], [8.177, 3.26, 17.374], [0.244, 9.204, 20.525], [1.123, 7.746, 16.649], [5.017, 0.816, 16.99], [7.448, 4.163, 13.182], [0.68, 10.162, 15.098], [6.206, 8.328, 17.435], [3.484, 2.138, 18.822], [2.275, 10.003, 18.73], [9.259, 1.415, 15.486], [2.451, 1.205, 13.852], [3.982, 5.057, 16.14], [9.635, 7.948, 14.559]]}, "structure_after_r2SCAN": {"cell_angstrom": [10.5, 10.5, 30.0], "elements": "Si O Si Si Si O O O O Si O O Si O O O O O Si O O Si O O Si Si O Si O Si O O O O Si O O Si O Si O O O Si Si O Si Si Si O Si O O O Si O O O O O O O O Si O O O O O Si O O O Hf Hf Hf Hf Hf Hf O Hf O Hf O O O O O Hf Hf O O O O Hf O O O Hf O O O O O Hf O O O O Hf Hf Hf Hf O O O O O O O O Hf O Hf O O O Hf O O O O Hf O O O O Hf O Hf O O Hf O O Ba O Ba O Ba Cs O O O O Ba Ba Cs Ba", "tags": "111101100011101111100011001001100010010001111001001111000110010000110111121221211111212122211222211112121211212212112211112112211122112222221222111111111111111", "positions_angstrom": [[0.247, 8.213, 11.146], [9.717, 7.662, 10.045], [6.449, 7.909, 11.821], [2.729, 8.023, 9.379], [8.864, 7.868, 6.44], [10.181, 1.838, 11.874], [0.489, 4.463, 11.966], [5.533, 2.681, 6.777], [7.373, 4.471, 6.137], [2.384, 2.802, 8.993], [8.981, 7.163, 16.673], [9.172, 3.722, 10.33], [4.358, 5.718, 11.796], [10.433, 10.126, 8.668], [3.612, 9.386, 9.457], [8.775, 0.992, 9.925], [7.442, 7.113, 12.75], [3.242, 1.613, 9.775], [8.204, 7.437, 9.506], [9.747, 3.645, 5.489], [7.304, 3.575, 8.582], [9.928, 2.061, 5.869], [4.956, 7.246, 11.638], [0.407, 7.069, 12.324], [4.35, 5.27, 8.897], [6.373, 3.944, 7.288], [1.794, 8.326, 10.709], [0.784, 9.171, 7.656], [3.167, 4.187, 8.778], [1.354, 5.704, 12.566], [2.701, 5.848, 11.681], [6.188, 0.344, 5.759], [8.029, 0.079, 7.604], [1.421, 7.861, 8.342], [0.021, 3.24, 11.063], [2.064, 2.247, 7.53], [4.922, 0.519, 8.111], [6.104, 0.375, 12.291], [10.311, 8.581, 6.519], [8.949, 4.845, 6.27], [3.718, 6.763, 8.977], [0.859, 2.94, 14.283], [10.053, 9.66, 11.656], [8.503, 4.508, 9.117], [4.304, 0.367, 9.585], [1.906, 10.106, 6.973], [2.13, 1.106, 6.396], [9.195, 0.581, 11.432], [5.07, 1.144, 6.611], [5.334, 5.141, 7.629], [0.823, 4.301, 15.13], [6.038, 9.285, 12.608], [5.398, 0.493, 10.774], [7.868, 5.866, 9.695], [7.746, 10.481, 5.998], [3.649, 1.097, 5.813], [9.071, 6.394, 5.765], [4.932, 4.99, 10.403], [5.405, 1.24, 13.405], [9.815, 1.931, 7.498], [0.899, 1.515, 5.398], [1.612, 4.023, 16.545], [9.45, 4.824, 7.827], [9.256, 0.728, 8.437], [8.181, 7.773, 7.925], [7.981, 8.925, 5.559], [1.564, 5.476, 14.143], [7.795, 0.644, 12.239], [8.751, 1.072, 5.281], [10.485, 7.436, 17.309], [7.107, 8.277, 10.338], [1.078, 2.957, 9.896], [5.646, 6.513, 20.663], [7.237, 8.984, 23.906], [8.192, 5.163, 16.721], [8.987, 6.4, 22.808], [5.485, 1.149, 22.805], [1.74, 2.403, 17.752], [5.485, 6.398, 22.809], [7.172, 5.87, 18.392], [7.134, 4.993, 20.178], [7.739, 0.528, 18.181], [7.085, 0.042, 20.099], [2.511, 1.299, 16.25], [1.984, 10.279, 24.276], [9.039, 5.891, 20.664], [0.24, 4.992, 22.328], [10.116, 8.976, 17.802], [0.236, 8.987, 23.907], [1.985, 6.399, 22.812], [0.232, 10.241, 22.323], [0.256, 6.39, 18.492], [5.141, 4.156, 20.063], [3.734, 10.236, 22.321], [0.236, 3.735, 23.909], [7.237, 2.262, 22.517], [1.983, 2.585, 24.333], [3.868, 8.176, 19.97], [8.075, 9.14, 17.347], [10.596, 1.33, 17.569], [9.822, 4.855, 15.408], [8.987, 7.836, 24.334], [2.325, 1.137, 20.692], [5.485, 10.277, 24.278], [3.726, 5.865, 20.006], [0.237, 7.517, 22.517], [10.602, 3.424, 19.113], [6.856, 5.402, 15.456], [8.984, 10.278, 24.282], [3.635, 10.147, 19.858], [8.987, 1.149, 22.807], [3.736, 8.985, 23.906], [5.656, 7.77, 18.863], [1.986, 7.839, 24.336], [5.364, 9.9, 18.87], [7.771, 3.222, 19.835], [7.238, 10.235, 22.322], [3.735, 7.511, 22.52], [4.328, 6.321, 18.219], [8.896, 0.858, 20.521], [8.048, 9.871, 15.574], [1.808, 9.723, 16.368], [0.235, 2.269, 22.514], [9.025, 2.178, 18.733], [7.517, 8.681, 19.503], [7.237, 7.512, 22.518], [8.983, 5.027, 24.279], [3.807, 2.715, 20.307], [2.48, 4.138, 19.717], [1.847, 6.43, 20.713], [5.486, 2.585, 24.331], [3.732, 4.984, 22.326], [0.358, 5.143, 20.09], [5.332, 1.125, 20.696], [7.233, 4.986, 22.323], [3.735, 2.262, 22.518], [5.484, 5.026, 24.281], [3.734, 3.734, 23.909], [8.987, 2.586, 24.335], [1.983, 1.151, 22.803], [3.487, 9.367, 15.458], [5.486, 7.836, 24.332], [7.236, 3.733, 23.907], [1.986, 5.028, 24.288], [4.738, 5.095, 13.18], [5.182, 7.329, 14.821], [8.279, 3.168, 17.11], [0.373, 9.024, 20.168], [1.132, 7.693, 16.23], [5.167, 0.464, 16.477], [7.379, 4.123, 12.947], [0.645, 10.188, 14.797], [6.269, 8.287, 17.002], [3.674, 1.889, 18.536], [2.321, 9.875, 18.4], [9.347, 1.565, 15.199], [2.497, 1.119, 13.659], [4.545, 4.105, 16.352], [9.452, 8.119, 14.282]]}, "run_times": ["melt and quench of 2 cells with the learned potential PET-MAD, 64 runs (159 atoms): 1,975 to 6,452 s each on 4 vCPUs (AMD EPYC, Intel Xeon).", "r²SCAN relaxation, 127 runs (159 atoms): 155 to 1,009 s each on 16 vCPUs (AMD EPYC, Intel Xeon).", "HSE06 single point, 4 runs (159 atoms): 439 to 896 s each on 16 vCPUs (AMD EPYC, Intel Xeon).", "r²SCAN relaxation (159 atoms): 468 s on 16 vCPUs (AMD EPYC)."]}